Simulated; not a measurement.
{"formula": "Ba5Mg4In4", "space_group": "I4/m", "property": "Bader charges", "method": {"name": "r²SCAN, with Bader's analysis of the density", "program": "our DFT code", "known_error": "In our tests on over 100 crystals, our DFT code's and VASP's mean charges of an element differed by 0.01 e in the median, and by about 0.3 e at most, in perchlorates, where our DFT code's match a calculation with all the electrons."}, "notes": ["Sites are numbered by element in the order of the structure's list, and are given only where an element's atoms differ by 0.05 e or more.", "A Bader charge is not an oxidation state: in a salt it's usually smaller, and in an alloy it also counts how the atoms share the space.", "Our own script averages the atoms' charges, and gives any maximum of the density on a bond between two like atoms of a non-metal or metalloid to those atoms.", "Electrons between the atoms, as in an electride, count as an atom's unless the density has a maximum there."], "caution": "The crystal's structure or ground state is in some doubt; see the notes after the results.", "structure": {"cell": {"a": 13.454, "c": 5.098}, "sites": [["Ba", "2a", 0, 0, 0], ["Ba", "8h", 0.2926, 0.3595, 0], ["Mg", "8h", 0.1023, 0.5617, 0], ["In", "8h", 0.0444, 0.2724, 0]], "relaxed_in": "r²SCAN", "starting_structure": "a calculated one from the Alexandria database"}, "values": {"mean_charges_e": {"Ba": 0.98, "Mg": 1.04, "In": -2.26}, "charges_of_unlike_sites_e": {"Ba1": 0.67, "Ba2": 1.05}, "mean_basin_volumes_Å3": {"Ba": 35.9, "Mg": 14.1, "In": 56.4}}, "ground_state": {"method": "r²SCAN", "program": "our DFT code", "energy_above_hull_meV_per_atom": 50, "magnetic_order": "ferromagnetic", "kind_of_order_is_decided_in_this_method": false}, "notes_on_the_results": {"notes": ["The remaining notes are on the crystal's structure and ground state.", "The magnetic order is undecided, since the lowest states are too close to rank with confidence. DFT often gives a metal weak moments that the real one lacks, so this one's may not be real."]}, "run_times": {"this_property": ["Our DFT code, r²SCAN single point with Bader charges, 2 runs (13 atoms, 192 k-points, spin-polarised): 98 s to 6.6 min each on 16 vCPUs (AMD EPYC)."]}}